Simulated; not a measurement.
{"formula": "CeRu4Sb12", "space_group": "Im-3", "property": "a calculation that gave no result", "of": "relaxed structure and ground state", "method": {"name": "SCAN", "program": "VASP 6.6.1", "in_general": "The crystal is relaxed with density functional theory in VASP, a plane-wave PAW code, using SCAN, a meta-GGA functional, with spin. DFT starts from a learned potential's guess (PET-MAD or PET-OMat) where that lies near the starting structure, and from the starting structure too where the guess goes far. A few collinear magnetic orders are tried wherever a moment survives, and the relaxation keeps the starting symmetry unless such an order lowers it. All this is at 0 K, for perfectly ordered crystals, without zero-point energy, spin–orbit coupling, a Hubbard U or long-range dispersion forces. VASP gives the energies, forces and stresses, and our own optimiser moves the atoms and the cell, with the stress corrected for the finite cutoff."}, "notes": ["Its times may leave out other runs that it had begun."], "structure": {"relaxed_in": null, "starting_structure": "a calculated one from the Materials Project", "before_relaxation": {"space_group": "Im-3", "cell": {"a": 9.377}, "sites": [["Ce", "2a", 0, 0, 0], ["Ru", "8c", 0.25, 0.25, 0.25], ["Sb", "24g", 0, 0.158, 0.3383]]}}, "notes_on_the_results": {"notes": ["The electrons did not reach self-consistency."]}, "run_times": {"this_calculation": ["VASP, SCAN single point, with its SCF unconverged, 2 runs (17 atoms, 3×3×3 k-mesh, spin-polarised, light settings): 4.1 to 4.9 h each on 4 vCPUs (AMD EPYC).", "VASP, check of an input that wasn't run, unfinished: 1 s on 4 vCPUs (AMD EPYC).", "Together these used 36 vCPU-hours."]}}